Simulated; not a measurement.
{"material": "amorphous SiO₂/largely crystalline HfO₂ with an oxide layer of 75% Y and 25% Nb", "family": "dipole layers between amorphous silica and largely crystalline hafnia", "design": {"dopant": "Nb", "codopant": "Y", "share": 75}, "added_cations_1e14_per_cm2": {"Nb": 1.81, "Y": 5.44}, "method": "Learned potentials made this structure. NEP89 quenched the two films, and PET-MAD relaxed them, and then, with every mass set to 25 u, melted the middle of the stack at 5000 K, held it at 3200 K for 4.5 ps, cooled it to 1400 K in 9 ps and then to 100 K, and relaxed it. r²SCAN at 500 eV (PAW, Γ point, dipole correction) then relaxed it for up to 12 steps, towards 0.12 eV/Å. Atoms tagged 0 stayed where the potentials put them, and those tagged 2 moved as one body. The undoped stacks' and crystalline oxides' values were calculated beforehand in the DFT code, with the same PAW files. A threshold shift is the vacuum step of a blank, which is the same stack with a layer of HfO₂, less this stack's.", "check_against_measurements": "This method missed its check: for six elements, differences between mean shifts were 0.32 V off, where 0.25 was allowed and predicting no change gives 0.44. That supports a large change's direction, and not its size. The other quantities are unchecked. No measured shift was compared for Nb. Measured with Y alone, in other stacks: −0.14 V for 0.1 nm of its oxide, and −0.22 V for 0.7 nm (Zheng et al., IEEE Transactions on Electron Devices, 2022).", "limits": "There is no silicon channel, gate metal or fixed charge, and the layer was put at the interface by hand. The potentials have no explicit long-range electrostatics. PET-MAD's energies favour large dipoles more than r²SCAN's do, so it probably exaggerates differences between layers. The slab's free faces can set its gap. The melt's height is fixed by an assumed volume for each oxide, which the added thickness mostly repeats.", "note": "This is one small glass. Its step scatters from glass to glass by 0.6 to 1.2 V, depending on the layer, so only the mean of many is a prediction. A state's shares are as the DFT code divides it among the atoms, and another division would give other shares.", "zero_of_the_shifts": "The blank only adds HfO₂ to HfO₂, which should shift nothing, yet its vacuum step lies 0.26 ± 0.05 V from that of the stack with no layer, for an unknown cause. So the zero of these shifts is unsure by about that much, and those from the blank were mostly more negative than the measured ones.", "threshold_shift_of_all_cells_V": {"mean": -0.374, "standard_error": 0.071, "cells": 128, "mean_from_the_stack_with_no_layer": -0.109}, "r2SCAN": {"vacuum_step_hafnia_less_silica_eV": -1.547, "slab_gap_eV": 3.093, "highest_filled_state_shares": {"Si": 0.0, "O": 0.94, "Hf": 0.05, "Y": 0.01, "Nb": 0.0}, "lowest_empty_state_shares": {"Si": 0.0, "O": 0.4, "Hf": 0.6, "Y": 0.0, "Nb": 0.0}, "threshold_shift_V": 0.386, "largest_force_left_eV_per_angstrom": 0.601, "dopants": {"Nb": {"effective_coordination_number": 5.14, "oxygen_bond_angstrom": 1.956, "share_of_its_oxygens_on_Si": 0.2, "share_of_its_oxygens_on_Hf": 0.6}, "Y": {"effective_coordination_number": 5.56, "oxygen_bond_angstrom": 2.288, "share_of_its_oxygens_on_Si": 0.46, "share_of_its_oxygens_on_Hf": 0.57}}, "Si_O_Si_bridges": 43, "oxygens_on_one_Si": 11, "O_O_bonds": 0}, "structure_from_the_learned_potentials": {"cell_angstrom": [10.5, 10.5, 30.0], "elements": "Si Si O O Si O Si O Si Si O O O O O O Si O O Si O O Si O O O O O Si O O O O Si O O Si Si O O Si O Si Si O O Si Si O O O O O O Si O O O O O O O Si O O Si O Si Si O O Si O O O O O O Hf O Hf O O O Hf O O O O O O O Hf O O Hf O O O Hf O Hf Hf Hf Hf O Hf O Hf Hf O Hf O O O O O Hf O O Hf Hf O O Hf Hf O O O O O O O O O Hf Hf O O O Hf O Hf Hf O O O Y O O Y Y Nb O Y O O O O O Y Nb O Y O O", "tags": "0101000011100001110111100100111111100110000111000101011000111001111011102221111221112111112212221111212212212112212121122121211112111222112111121111111111111111111111", "positions_angstrom": [[4.026, 0.804, 6.332], [8.874, 2.77, 13.504], [7.85, 9.579, 5.486], [7.571, 6.999, 10.116], [6.425, 9.243, 6.243], [7.815, 1.216, 8.699], [9.622, 6.257, 6.161], [5.628, 2.714, 8.979], [4.755, 8.119, 11.149], [1.658, 1.844, 11.32], [2.041, 5.471, 12.362], [0.784, 2.546, 5.641], [5.471, 4.987, 5.692], [0.204, 5.222, 5.46], [9.85, 6.064, 7.779], [5.065, 7.553, 9.633], [6.915, 2.085, 9.73], [1.916, 9.763, 9.54], [6.724, 6.075, 7.753], [6.27, 6.459, 9.271], [10.136, 4.476, 9.824], [3.631, 3.886, 10.455], [9.51, 3.392, 10.811], [9.876, 7.841, 5.814], [8.093, 5.905, 5.651], [3.818, 9.394, 11.521], [2.8, 4.302, 5.58], [1.184, 4.244, 7.653], [7.647, 8.369, 10.959], [6.344, 1.246, 10.997], [1.47, 6.088, 9.612], [2.226, 1.799, 9.757], [2.188, 2.714, 12.648], [4.693, 4.004, 9.293], [5.766, 5.086, 9.904], [3.598, 0.368, 7.865], [8.024, 10.09, 8.609], [1.447, 6.417, 11.209], [4.587, 6.838, 12.182], [4.524, 2.376, 6.176], [1.084, 0.961, 5.944], [5.212, 10.276, 5.859], [9.383, 9.387, 6.055], [6.258, 1.694, 12.571], [9.178, 3.873, 12.338], [0.424, 9.283, 11.705], [1.238, 4.073, 6.041], [2.177, 0.593, 8.654], [4.113, 4.438, 7.832], [10.225, 1.893, 13.709], [6.049, 7.687, 5.845], [2.277, 7.774, 11.153], [2.629, 0.649, 5.463], [8.284, 9.527, 10.073], [2.042, 9.419, 11.125], [6.734, 9.429, 7.845], [9.28, 9.691, 7.66], [1.032, 0.646, 7.532], [8.028, 3.126, 10.24], [0.072, 2.166, 11.004], [10.478, 6.732, 11.928], [10.432, 10.447, 5.362], [4.257, 4.004, 6.275], [5.534, 0.536, 13.435], [8.503, 8.4, 12.352], [10.125, 8.213, 12.549], [8.398, 3.589, 14.797], [0.467, 5.274, 8.673], [4.44, 7.109, 13.844], [6.224, 8.766, 11.584], [10.341, 8.135, 14.137], [6.55, 6.152, 6.158], [5.534, 9.868, 23.826], [8.0, 8.449, 22.483], [2.984, 9.992, 23.939], [3.069, 3.139, 20.409], [3.296, 4.743, 18.072], [0.104, 1.278, 21.786], [9.975, 4.077, 16.461], [0.007, 10.02, 23.982], [9.836, 1.446, 23.629], [2.938, 7.606, 14.203], [0.174, 8.334, 21.856], [5.296, 8.614, 21.647], [9.603, 4.783, 23.496], [8.137, 9.945, 20.542], [7.671, 6.83, 20.444], [3.087, 2.847, 15.556], [7.737, 7.669, 15.165], [0.395, 4.834, 21.937], [3.096, 6.65, 23.867], [8.024, 4.597, 22.312], [3.572, 1.25, 19.853], [0.599, 3.108, 23.776], [8.469, 6.475, 23.957], [6.756, 10.054, 22.256], [2.284, 10.148, 20.327], [10.181, 9.726, 16.505], [5.334, 5.205, 21.807], [1.545, 6.477, 18.247], [5.564, 1.393, 22.02], [3.652, 8.466, 19.912], [4.239, 8.332, 23.377], [1.929, 3.104, 22.25], [5.829, 10.111, 17.454], [2.752, 8.359, 21.963], [1.64, 10.055, 22.333], [10.134, 0.691, 18.725], [4.291, 1.146, 23.63], [8.933, 1.21, 20.138], [7.414, 10.457, 16.017], [9.661, 8.124, 23.534], [0.409, 6.535, 23.838], [4.879, 6.906, 19.584], [2.829, 4.897, 22.022], [8.614, 2.871, 17.36], [5.816, 1.836, 24.638], [4.053, 5.026, 20.102], [4.244, 10.314, 16.282], [8.686, 3.055, 24.338], [6.965, 6.424, 22.439], [6.877, 3.181, 18.393], [8.075, 0.965, 22.908], [7.896, 2.83, 20.127], [4.358, 5.033, 23.531], [6.659, 6.637, 18.602], [7.381, 5.258, 17.338], [5.944, 8.195, 17.566], [0.447, 4.847, 17.945], [3.515, 3.11, 23.7], [2.688, 8.353, 18.19], [9.479, 5.846, 15.567], [2.516, 6.488, 20.194], [5.587, 6.862, 23.814], [2.769, 1.241, 22.108], [1.722, 6.559, 22.269], [9.028, 0.858, 17.006], [1.935, 0.449, 14.95], [6.047, 4.388, 24.318], [4.746, 10.1, 19.297], [9.44, 7.844, 16.219], [5.567, 3.436, 16.611], [9.099, 8.159, 20.001], [6.876, 2.902, 23.398], [5.037, 2.169, 18.669], [0.247, 7.434, 19.347], [0.942, 4.15, 14.958], [3.93, 4.307, 12.487], [2.1, 0.403, 11.95], [8.477, 7.869, 18.128], [7.158, 5.438, 15.218], [1.907, 10.167, 17.103], [3.864, 3.108, 17.222], [5.698, 3.156, 12.785], [7.15, 9.484, 14.063], [7.443, 0.878, 18.398], [7.82, 1.568, 13.113], [5.884, 4.701, 19.277], [0.966, 7.21, 16.461], [5.288, 8.439, 14.18], [3.708, 10.037, 14.015], [1.353, 2.232, 14.637], [2.684, 1.544, 18.083], [1.099, 6.277, 14.375], [4.988, 5.7, 14.396], [0.249, 2.046, 16.258]]}, "structure_after_r2SCAN": {"cell_angstrom": [10.5, 10.5, 30.0], "elements": "Si Si O O Si O Si O Si Si O O O O O O Si O O Si O O Si O O O O O Si O O O O Si O O Si Si O O Si O Si Si O O Si Si O O O O O O Si O O O O O O O Si O O Si O Si Si O O Si O O O O O O Hf O Hf O O O Hf O O O O O O O Hf O O Hf O O O Hf O Hf Hf Hf Hf O Hf O Hf Hf O Hf O O O O O Hf O O Hf Hf O O Hf Hf O O O O O O O O O Hf Hf O O O Hf O Hf Hf O O O Y O O Y Y Nb O Y O O O O O Y Nb O Y O O", "tags": "0101000011100001110111100100111111100110000111000101011000111001111011102221111221112111112212221111212212212112212121122121211112111222112111121111111111111111111111", "positions_angstrom": [[4.026, 0.804, 6.332], [8.978, 2.591, 13.55], [7.85, 9.579, 5.486], [7.559, 6.968, 10.05], [6.425, 9.243, 6.243], [7.815, 1.216, 8.699], [9.622, 6.257, 6.161], [5.628, 2.714, 8.979], [4.74, 8.136, 11.088], [1.597, 1.776, 11.32], [2.121, 5.372, 12.254], [0.784, 2.546, 5.641], [5.471, 4.987, 5.692], [0.204, 5.222, 5.46], [9.85, 6.064, 7.779], [5.052, 7.561, 9.575], [6.94, 2.126, 9.706], [1.968, 9.718, 9.466], [6.724, 6.075, 7.753], [6.233, 6.446, 9.245], [10.196, 4.509, 9.904], [3.682, 3.818, 10.512], [9.503, 3.42, 10.861], [9.876, 7.841, 5.814], [8.093, 5.905, 5.651], [3.819, 9.426, 11.415], [2.8, 4.302, 5.58], [1.184, 4.244, 7.653], [7.63, 8.333, 10.873], [6.389, 1.298, 10.977], [1.535, 6.107, 9.524], [2.186, 1.77, 9.778], [2.18, 2.65, 12.611], [4.683, 3.989, 9.306], [5.744, 5.086, 9.899], [3.598, 0.368, 7.865], [8.024, 10.09, 8.609], [1.545, 6.356, 11.129], [4.628, 6.86, 12.118], [4.524, 2.376, 6.176], [1.084, 0.961, 5.944], [5.212, 10.276, 5.859], [9.383, 9.387, 6.055], [6.348, 1.707, 12.551], [9.159, 3.803, 12.446], [0.374, 9.206, 11.406], [1.238, 4.073, 6.041], [2.177, 0.593, 8.654], [4.113, 4.438, 7.832], [10.364, 1.784, 13.692], [6.049, 7.687, 5.845], [2.334, 7.739, 11.173], [2.629, 0.649, 5.463], [8.284, 9.53, 10.064], [2.058, 9.378, 11.044], [6.734, 9.429, 7.845], [9.28, 9.691, 7.66], [1.032, 0.646, 7.532], [8.045, 3.187, 10.223], [0.026, 2.158, 11.014], [10.561, 6.65, 11.839], [10.432, 10.447, 5.362], [4.257, 4.004, 6.275], [5.538, 0.54, 13.296], [8.518, 8.273, 12.224], [10.144, 8.164, 12.326], [8.544, 3.177, 15.015], [0.467, 5.274, 8.673], [4.453, 7.087, 13.771], [6.229, 8.77, 11.522], [10.402, 8.179, 13.898], [6.55, 6.152, 6.158], [5.56, 10.27, 23.337], [8.026, 8.851, 21.994], [3.01, 10.394, 23.45], [3.115, 3.507, 19.968], [3.505, 4.94, 17.57], [0.11, 1.705, 21.267], [10.063, 4.212, 16.512], [0.033, 10.422, 23.493], [9.862, 1.847, 23.14], [2.934, 7.462, 14.141], [0.21, 8.767, 21.383], [5.335, 8.961, 21.187], [9.629, 5.185, 23.007], [8.048, 10.438, 20.07], [7.784, 7.328, 19.993], [3.378, 3.054, 15.02], [7.732, 7.536, 14.868], [0.423, 5.247, 21.451], [3.121, 7.051, 23.378], [8.05, 4.999, 21.823], [3.716, 1.621, 19.469], [0.625, 3.51, 23.287], [8.495, 6.877, 23.468], [6.781, 10.455, 21.767], [2.33, 10.536, 19.77], [10.166, 9.865, 16.089], [5.387, 5.539, 21.342], [1.593, 6.826, 17.908], [5.59, 1.795, 21.531], [3.796, 8.789, 19.449], [4.265, 8.734, 22.888], [1.955, 3.506, 21.761], [5.995, 10.314, 17.108], [2.778, 8.76, 21.474], [1.666, 10.457, 21.844], [10.02, 0.293, 18.415], [4.317, 1.547, 23.141], [8.967, 1.664, 19.648], [7.571, 10.436, 15.664], [9.687, 8.526, 23.045], [0.435, 6.937, 23.349], [5.011, 7.209, 19.198], [2.855, 5.299, 21.533], [9.138, 2.925, 17.911], [5.842, 2.238, 24.149], [4.139, 5.346, 19.641], [4.599, 10.753, 15.917], [8.712, 3.457, 23.849], [6.991, 6.826, 21.95], [7.02, 3.469, 18.126], [8.1, 1.367, 22.419], [7.637, 2.979, 20.011], [4.384, 5.434, 23.042], [6.821, 6.874, 18.228], [7.808, 5.254, 17.154], [5.999, 8.371, 17.209], [0.596, 5.108, 17.86], [3.541, 3.511, 23.212], [2.789, 8.663, 17.744], [9.546, 5.784, 15.257], [2.634, 6.842, 19.74], [5.613, 7.263, 23.325], [2.795, 1.642, 21.62], [1.748, 6.961, 21.78], [9.071, 0.982, 16.58], [2.059, 0.598, 15.079], [6.073, 4.79, 23.829], [4.878, 10.443, 18.93], [9.467, 7.931, 15.812], [5.866, 3.685, 16.252], [9.189, 8.759, 19.427], [6.902, 3.304, 22.909], [5.136, 2.579, 18.352], [0.357, 7.92, 18.919], [1.062, 4.169, 15.034], [3.984, 4.172, 12.588], [2.005, 0.321, 11.95], [8.53, 8.121, 17.675], [7.237, 5.26, 14.983], [1.56, 10.482, 17.265], [4.083, 3.33, 16.766], [5.916, 3.208, 12.849], [7.103, 9.39, 13.818], [7.425, 1.246, 17.858], [7.914, 1.451, 13.06], [6.005, 5.032, 18.88], [0.91, 7.321, 16.145], [5.221, 8.46, 14.133], [3.728, 10.099, 14.011], [1.49, 2.308, 14.592], [2.846, 1.903, 17.672], [1.092, 6.219, 14.166], [5.07, 5.691, 14.293], [0.325, 2.127, 16.234]]}, "run_times": ["melt and quench of 2 cells with the learned potential PET-MAD, 64 runs (166 atoms): 2,129 to 5,341 s each on 4 vCPUs (AMD EPYC, Intel Xeon).", "r²SCAN relaxation, 128 runs (166 atoms): 112 to 781 s each on 16 vCPUs (AMD EPYC, Intel Xeon).", "HSE06 single point, 4 runs (166 atoms): 390 to 720 s each on 16 vCPUs (AMD EPYC, Intel Xeon)."]}